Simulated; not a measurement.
{"formula": "KBa3BiO6", "space_group": "R-3c", "property": "relaxed structure and formation energy", "method": {"name": "r²SCAN", "program": "dft", "known_error": "On oxides and halides in our tests, it missed measured formation enthalpies by 0.07 eV per atom and volumes by 1% on average. Its competing phases and elements may have used any of our builds. Put on one zero, their energies agreed within 0.13 meV per atom in nine of ten, but about one magnetic run in fifty ended in another state."}, "notes": ["A learned potential took the relaxation's first steps, and DFT finished it. No distortion of lower symmetry was looked for, except any that an order of spins or orbitals brings, so the crystal may be unstable against one.", "The values with spin–orbit coupling rest on a further run, with no atom moved. All the others leave it out. In our tests on four compounds of Pb, formation energies lay 0.12 eV per atom below measured enthalpies on average without the coupling, and 0.03 below with it.", "The hull is built from a list of measured and predicted phases of these elements, in the same method. Most of those were relaxed by a learned potential and then loosely by DFT, which in a few left the potential's cell as it was.", "Without spin–orbit coupling, which lowers free atoms of Tl, Pb, Bi and Po, the cohesive energy is too high.", "The formation energy is relative to bcc K, bcc Ba, rhombohedral Bi and O₂ molecules.", "Our list of phases has no other structure of this formula, so none was compared.", "The gap in r²SCAN is typically 20 to 30% too narrow, by our tests."], "structure": {"cell": {"a": 10.385, "c": 12.79}, "sites": [["K", "6a", 0, 0, 0.25], ["Ba", "18e", 0.3517, 0, 0.25], ["Bi", "6b", 0, 0, 0], ["O", "36f", 0.023, 0.1806, 0.4051]], "relaxed_in": "r²SCAN", "before_relaxation": {"source": "a guess, made by putting other elements into another crystal's structure, and relaxing or resizing it with learned potentials", "space_group": "R-3c", "cell": {"a": 10.381, "c": 12.784}, "sites": [["K", "6a", 0, 0, 0.25], ["Ba", "18e", 0.3507, 0, 0.25], ["Bi", "6b", 0, 0, 0], ["O", "36f", 0.0235, 0.1815, 0.405]]}}, "values": {"formation_energy_eV_per_atom": -2.251, "energy_above_hull_meV_per_atom": 0, "cohesive_energy_eV_per_atom": 4.64, "band_gap_eV": 2.28, "gap_is_direct": false, "least_direct_gap_eV": 2.37, "density_g_per_cm3": 6.31, "volume_Å3_per_atom": 18.1, "magnetic_order": "none", "formation_energy_with_spin_orbit_eV_per_atom": -2.211, "band_gap_with_spin_orbit_eV": 2.31, "least_direct_gap_with_spin_orbit_eV": 2.39, "dimensions_of_bonding": 3, "is_polar": false, "nearest_neighbours_Å": {"Bi–O": 2.15, "K–O": 2.66, "Ba–O": 2.75}, "neighbours": {"K": "6 O at 2.66 Å [distorted KO₆ trigonal prism]", "Ba": "8 O at 2.75 to 3.04 Å", "Bi": "6 O at 2.15 Å [BiO₆ octahedron]", "O": "1 Bi at 2.15 Å, 1 K at 2.66 Å and 4 Ba at 2.75 to 3.04 Å"}, "shortest_distances_of_other_pairs_Å": {"K–Bi": 3.2, "Ba–Bi": 3.54, "K–Ba": 3.65, "Ba–Ba": 3.99}, "lowest_mixture_of_other_formulas": [{"formula": "KBa2BiO5", "space_group": "Immm", "share_of_atoms": 0.818, "formation_energy_eV_per_atom": -2.047, "structure_is_from": "Alexandria"}, {"formula": "BaO", "space_group": "Fm-3m", "share_of_atoms": 0.182, "formation_energy_eV_per_atom": -2.759, "structure_is_from": "the Materials Project"}], "energy_above_that_mixture_meV_per_atom": -75}, "notes_on_the_results": {"notes": ["Through its 8 O, Ba shares faces with 4 Ba and 2 Bi, edges with 4 Ba, and corners with 4 Ba and 2 Bi. Through its 6 O, Bi shares faces with 6 Ba, and corners with 6 Ba. That count leaves out K.", "The relaxed crystal is itself among the listed phases, one built by analogy with a form of NaBa₃BiO₆.", "No moments survive from a start with parallel spins.", "The band gap is indirect, from the zone-boundary point k = (0, 0.5, 1) to Γ. The least direct gap lies at Γ. Here k is in the reciprocal axes of the conventional cell."]}, "run_times": {"relaxation_and_ground_state": ["The learned potential PET-MAD, first guess at the structure, which DFT may not use (22 atoms): 16 s on 4 vCPUs (AMD EPYC).", "r²SCAN single point, 3 runs (22 atoms): from 14 s (3×3×3 k-mesh) to 25 s (108 k-points) on 4 vCPUs (Intel Xeon), summing to 58 s.", "r²SCAN relaxation (22 atoms, 3×3×3 k-mesh, 5 steps): 18 s on 4 vCPUs (Intel Xeon).", "r²SCAN single point with band energies (22 atoms, 3×3×3 k-mesh, bands at 23 k-points): 5 s on 16 vCPUs (AMD EPYC).", "r²SCAN single point with band energies (22 atoms, 3×3×3 k-mesh, bands at 8 k-points): 20 s on 4 vCPUs (Intel Xeon).", "r²SCAN+SOC single point with band energies (22 atoms, 3×3×3 k-mesh, bands at 9 k-points): 20 s on 16 vCPUs (Intel Xeon).", "Together these used 14 vCPU-minutes."]}}